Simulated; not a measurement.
{"formula": "NbV6W5", "space_group": "Immm", "property": "relaxed structure and formation energy", "method": {"name": "r²SCAN", "program": "dft", "known_error": "On alloys and other crystals with few anions or none in our tests, it missed measured formation enthalpies by 0.05 eV per atom and volumes by 1.5% on average. Its competing phases and elements may have used any of our builds. Put on one zero, their energies agreed within 0.13 meV per atom in nine of ten, but about one magnetic run in fifty ended in another state."}, "notes": ["A learned potential took the relaxation's first steps, and DFT finished it. No distortion of lower symmetry was looked for, except any that an order of spins or orbitals brings, so the crystal may be unstable against one.", "The values with spin–orbit coupling rest on a further run, with no atom moved. All the others leave it out.", "The hull is built from a list of measured and predicted phases of these elements, in the same method. Most of those were relaxed by a learned potential and then loosely by DFT, which in a few left the potential's cell as it was.", "In our tests the cohesive energies of 22 transition metals missed by 0.4 eV per atom on average, and a compound carries its elements' errors in proportion.", "The states at the Fermi level are averaged over about 0.1 eV.", "A label such as V1 counts that element's sites, in the structure's order.", "The formation energy is relative to bcc Nb, bcc V and bcc W.", "Our list of phases has no other structure of this formula, so none was compared."], "values": {"formation_energy_eV_per_atom": -0.051, "energy_above_hull_meV_per_atom": 38, "cohesive_energy_eV_per_atom": 6.24, "band_gap_eV": 0.0, "states_at_fermi_level_per_eV_per_atom": 1.0, "unenhanced_sommerfeld_coefficient_mJ_per_K2_per_mol_of_atoms": 2.36, "density_g_per_cm3": 12.49, "volume_Å3_per_atom": 14.6, "magnetic_order": "none", "formation_energy_with_spin_orbit_eV_per_atom": -0.041, "band_gap_with_spin_orbit_eV": 0.0, "states_at_fermi_level_with_spin_orbit_per_eV_per_atom": 1.01, "dimensions_of_bonding": 3, "is_polar": false, "nearest_neighbours_Å": {"V–W": 2.64, "Nb–V": 2.68}, "neighbours": {"Nb": "8 V (4 at 2.68 and 4 at 2.69 Å) and 6 W at 3.08 Å", "V1": "6 W (2 at 2.65, 2 at 2.66 and 2 at 2.69 Å), 2 Nb at 2.68 Å and 6 V (1 at 3.03, 4 at 3.10 and 1 at 3.13 Å)", "V2": "7 W at 2.64 to 2.68 Å, 1 Nb at 2.69 Å and 6 V (2 at 3.05, 1 at 3.06 and 3 at 3.10 Å)", "W1": "8 V (4 at 2.65 and 4 at 2.68 Å), 2 Nb at 3.08 Å and 4 W at 3.08 Å", "W2": "8 V at 2.66 Å and 6 W (2 at 3.07 and 4 at 3.08 Å)", "W3": "8 V (2 at 2.64, 4 at 2.67 and 2 at 2.69 Å), 4 W (2 at 3.07 and 2 at 3.08 Å) and 2 Nb at 3.08 Å"}, "lowest_mixture_of_other_formulas": [{"formula": "VW2", "space_group": "I4/mmm", "share_of_atoms": 0.5, "formation_energy_eV_per_atom": -0.096, "structure_is_from": "OQMD"}, {"formula": "NbV4W", "space_group": "F-43m", "share_of_atoms": 0.5, "formation_energy_eV_per_atom": -0.08, "structure_is_from": "OQMD"}], "energy_above_that_mixture_meV_per_atom": 38}, "structure": {"cell": {"a": 4.352, "b": 6.159, "c": 13.076}, "sites": [["Nb", "2a", 0, 0, 0], ["V", "4h", 0, 0.2462, 0.5], ["V", "8l", 0, 0.2518, 0.1683], ["W", "2d", 0.5, 0, 0.5], ["W", "4i", 0, 0, 0.3332], ["W", "4j", 0.5, 0, 0.1672]], "relaxed_in": "r²SCAN", "before_relaxation": {"source": "a calculated one from the Alexandria database", "space_group": "Immm", "cell": {"a": 4.377, "b": 6.198, "c": 13.15}, "sites": [["Nb", "2a", 0, 0, 0], ["V", "4h", 0, 0.2463, 0.5], ["V", "8l", 0, 0.2518, 0.1683], ["W", "2d", 0.5, 0, 0.5], ["W", "4i", 0, 0, 0.3331], ["W", "4j", 0.5, 0, 0.1673]]}}, "notes_on_the_results": {"notes": ["No lower state came from starting with parallel or opposed spins."]}, "run_times": {"relaxation_and_ground_state": ["The learned potential PET-OMat, first guess at the structure, which DFT may not use (12 atoms): 9 s on 4 vCPUs (AMD EPYC).", "r²SCAN single point, 10 runs (12 atoms): from 11 s (200 k-points, light settings) to 34 s (200 k-points, spin-polarised, light settings) on 4 vCPUs (AMD EPYC), summing to 3.9 min.", "r²SCAN single point (24 atoms, 100 k-points, spin-polarised, light settings): 18 s on 16 vCPUs (AMD EPYC).", "r²SCAN relaxation (12 atoms, 240 k-points, 4 steps): 9 s on 16 vCPUs (AMD EPYC).", "r²SCAN single point with band energies (12 atoms, 243 k-points, bands at 220 k-points): 15 s on 16 vCPUs (AMD EPYC).", "r²SCAN single point with density of states (12 atoms, 135 k-points, 1,080-point k-mesh for the density of states): 11 s on 16 vCPUs (AMD EPYC).", "r²SCAN+SOC single point with density of states (12 atoms, 135 k-points, 1,080-point k-mesh for the density of states): 37 s on 16 vCPUs (AMD EPYC).", "Together these used 40 vCPU-minutes."]}}